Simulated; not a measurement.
{"formula": "Cs2CrCl4", "space_group": "Cmce", "property": "magnetic ordering temperature, exchange couplings and magnons", "method": {"name": "r²SCAN+U+rVV10 (U = 1 eV on Cr) fit to collinear orders' energies, with a classical Monte Carlo", "program": "The DFT code and UppASD 6.0.2", "known_error": "On oxides and fluorides with a U it was mostly too low, and came within a quarter of the measured ordering temperature for 7 of 9 in our first test but only 1 of 11 in a second, where it gave 0.1 to 2 times the measured one, and it was far too high for a ferromagnetic iodide."}, "notes": ["These values belong to the calculated collinear order, which may well not be the real one, and another order would have others.", "The couplings are from the energies of collinear orders, with the relaxed crystal held. 14 runs were made, in cells of up to 28 atoms. The k-meshes have 12 to 36 points.", "The Curie–Weiss temperature is much rougher than an ordering temperature, and can have the wrong sign where couplings compete.", "A coupling's neighbours are the number of such pairs that an atom of its first site has, on average.", "With the same couplings, quantum spins S would have mean-field and Curie–Weiss temperatures (S + 1)/S times as large as these classical ones.", "With a U the couplings and magnons may still be too strong. Classical spins order too low, which can hide that in the temperature.", "The remaining notes are on the crystal's structure and ground state.", "In our tests on five chlorides and bromides, the gap in r²SCAN with a U was up to 1.5 eV too narrow.", "r²SCAN+U+rVV10 can choose the wrong magnetic order, or give one to a crystal that really has none."], "caution": "Some of these results are doubtful; see the notes after them.", "structure": {"cell": {"a": 16.445, "b": 7.291, "c": 7.291}, "sites": [["Cs", "8d", 0.358, 0, 0], ["Cr", "4a", 0, 0, 0], ["Cl", "8d", 0.148, 0, 0], ["Cl", "8f", 0, 0.2325, 0.2325]], "relaxed_in": "r²SCAN+U+rVV10 (U = 1 eV on Cr)", "starting_structure": "a guess, made by putting other elements into another crystal's structure, and relaxing or resizing it with learned potentials"}, "values": {"curie_temperature_K": 115, "mean_field_temperature_K": 273, "curie_weiss_temperature_K": 273, "model_keeps_the_order": true, "magnon_bandwidth_meV": 71, "mean_spins_with_what_they_induce_μB": {"Cr": 4.0}, "chief_couplings": [{"pair": "Cr–Cr", "distance_Å": 5.16, "neighbours": 4, "J_meV": 17.6}]}, "measured": ["Measured on Cs2CrCl4 (K2NiF4 type, I4/mmm): Curie temperature 58 K (approximate)."], "ground_state": {"method": "r²SCAN+U+rVV10", "program": "dft", "energy_above_hull_meV_per_atom": 0, "magnetic_order": "ferromagnetic", "kind_of_order_is_decided_in_this_method": false}, "notes_on_the_results": {"notes": ["They are fitted to E = −Σ J e·e over pairs of unit vectors, so a positive J favours parallel spins. There are 5 couplings, out to 9.0 Å, which take in those of longer bonds. Of the couplings, 4 are too small to tell from none, and taken as none. The fit misses the energies by 1.2 meV per spin, where those energies span 72 meV per spin. So large a misfit could hide weak couplings that matter, so the results are rough.", "All of one atom's couplings add up to: Cr +70.6 meV.", "In the model this order is stable against every small turn, so no spiral, canting or other order lies lower.", "In one direction its order has next to no stiffness, since its layers or chains are hardly coupled or since couplings cancel, and a lone layer or chain of such spins never quite orders. So the Monte Carlo's figure is only an estimate: the temperature at which the order spreads across the finite sample that was simulated, or across one of its layers. Whether and where the real crystal orders would depend on its anisotropy and on quantum fluctuations, which are left out.", "The magnons are from linear spin-wave theory without anisotropy, and some spins twist almost freely, at least in one direction, so no stiffness is given for the long waves.", "The remaining notes are on the crystal's structure and ground state.", "The magnetic order is undecided, since the lowest states are too close to rank with confidence."]}, "run_times": {"this_property": ["r²SCAN+U+rVV10 single point, 13 runs (spin-polarised): from 14 s (14 atoms, 36 k-points) to 43 s (28 atoms, 24 k-points) on 16 vCPUs (Intel Xeon), summing to 5.3 min.", "r²SCAN+U+rVV10 single point (14 atoms, 36 k-points, spin-polarised): 40 s on 4 vCPUs (Intel Xeon).", "UppASD, classical Heisenberg Monte Carlo temperature scan with the model's ground state and spin waves (2 spins and 4 couplings per cell, supercells of some thousands of spins): 43 s on 16 vCPUs (AMD EPYC).", "Together these used 99 vCPU-minutes."]}}